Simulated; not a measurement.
{"film": "amorphous Y₂Si₂O₇", "gas": "HF", "bond": "Y–O", "reaction": "Y–O + HF → Y–F + H–O", "method": "Plane-wave PAW DFT in VASP 6.6.1, at Γ, in fixed periodic cells with one molecule and no spin. The learned potential PET-MAD, with D3(BJ), proposed paths from each bond's roomiest sides, chose the bonds that DFT repeats, and chose the optimiser's steps. r²SCAN+rVV10 converged every minimum and saddle on its own forces at 400 eV, and relaxed down both sides of each saddle. Vibrations, and the energies that an outcome or a doubt quotes, are also at those settings. The other energies are single points at those structures, at 600 eV and with harder PAW datasets for most non-metals, in r²SCAN+rVV10, r²SCAN, rev-vdW-DF2 and PBE0-D3(BJ), of which the last three may prefer other structures. The top and the products were also tried as a triplet and with opposed spins, in r²SCAN+rVV10.", "cells": "The film is modelled by 5 periodic cells, with no surface, which were chosen from 8 for a low energy and a wide gap. They were quenched from the melt, with springs to keep hot anions from pairing: 5 by the learned potential NEP89, under 1 GPa, at a median of about 9 K/ps. The learned potential PET-MAD-S 1.6 then annealed each briefly and kept whichever of 210 or more local disturbances lowered it, and r²SCAN+rVV10 relaxed it to zero stress. This record uses 3 of them, with their atoms relaxed again in VASP.", "atoms_in_a_cell": {"O": 70, "Si": 20, "Y": 20}, "check_against_measurements": "These reactions missed our check against the literature, which is thin, and covers only H₂O and H₂ at Si–O, Ge–O, Si–Si and Si–N. With zero-point energies, r²SCAN+rVV10's lowest energies of reaction were 0.5 to 1.6 eV under four measured enthalpies, in silica, a sodium silicate and amorphous silicon, with one sign right. That mean error of 1.1 eV, or 530% of their size, misses both our first mark of 35% and the looser 0.3 eV that replaced it. Looking afterwards, we found each measured value between our lowest and typical ones, so these quickly made cells' most strained bonds are probably weaker than those that such measurements see. Only two of three measured orders were right, as H₂ came out harder to free from silicon than from its nitride. Two barriers met their mark of 25% on average, which says little: H₂'s release from silicon was 36% too high, and SiO₂'s typical barrier for H₂O matched a value that a model only extrapolates from the growth of cracks.", "known_errors": "In 14 such reactions of small molecules, all four functionals put the top too low against CCSD(T), by 0.16 to 0.23 eV on average (12 to 18%). So their agreement doesn't bound the error, and a rate may be 10³ to 10⁴ times too high at 25 °C, though tunnelling would raise the true one. Their energies of reaction were 0.03 to 0.05 eV off (4 to 8%). At 26 bonds in films, none of them a sulphide or selenide, our second DFT code agreed in r²SCAN+rVV10 to about 0.01 eV (1 to 2%). So did a 2×2×2 mesh, but for In₂O₃ and silicon's Si–Si, where it was 0.05 to 0.08 eV higher (3 to 13%). The search can miss the molecule's lowest pose near a bond, which leaves a barrier too low. The rest is by the learned potential. In a cell twice as wide, tops moved by 0.05 eV on average (3%) and products by 0.08 eV (13%), mostly down. The choice of random bonds leaves a typical value unsure by about 0.2 eV (11% of a top, and 27% of an energy of reaction), and a lowest value depends on these cells' few most strained bonds. The search is less sure in a film with a metal. In three of six such cases, twice the effort found a top or products 0.3 to 0.4 eV lower (about half the lowest values' mean size). It moved medians by up to 0.4 eV (45% of their mean size) for H₂O, and by up to 1.9 eV (160%) for HBr in Al₂O₃, so a large molecule's typical values in a dense film mean little.", "definitions": "The molecule H–Y splits across one of the film's bonds M–X, to give M–Y and X–H. Here M is Y, X is O, and Y is the molecule's F. At a metal, Y usually ends among several cations, of which M is only one and needn't be the nearest, so a film's different bonds can give much the same products. Energies over the free gas include the strain of making room in a cell of fixed volume, which a surface would spare, and which can outweigh the bonds' own energies in a dense film or for a large molecule. The molecule reacts alone, inside the film. A second molecule, a surface, a charge or a radical can lower the barrier greatly. Other reactions, as where H goes to an atom that isn't bonded to M, weren't searched, and may be easier or end lower. These products too may lie lower once they have moved further apart. The top is the path's highest saddle, and the barrier counts from the lowest minimum found before it, which is usually the intact molecule near the bond or bound to M. Its way through the film to that minimum isn't included, and may be the slower step. The potential also proposed other forms of the molecule and of the products near the path's two ends, and the ways between those and the path weren't followed. The energy of reaction is that of the products' lowest form found. Where the film relaxed lower once the gas was taken away, energies count from that. Rates are for one bond, by harmonic transition-state theory, with no tunnelling or back reaction. Only the molecule, M, X and X's own H vibrate, none more softly than 60 cm⁻¹. A prefactor goes with the barrier as given, and so holds the zero-point term. The rate at 1 bar is the rate once there times the chance that a molecule is there, in equilibrium with an ideal gas, and free energies have each gas at 1 bar. The film needn't last at these temperatures.", "search": "The cells have 384 such bonds. The potential searched 24 at random, and 24 more whose tops or products were their cell's lowest in a quicker look at the rest. At the random ones it found the molecule falling apart once it was put there at 14, the molecule splitting at another bond first at 5, products that didn't last at 4 and a saddle at 1. Those counts aren't DFT's.", "summary_eV": {"the lowest top over the free gas": {"note": "Of the 5 bonds studied, the molecule falls apart with no barrier once it's put there at 4 and falls apart from a start with the bond already open at 1. The lowest start from which it falls apart lies about 1.1 eV under the free gas, in r²SCAN+rVV10. By the potential, the molecule splits at another bond first at 5 of 24 random bonds, so it may have easier ways to react."}, "the barrier at the bond with the lowest top": {"note": "Of the 5 bonds studied, the molecule falls apart with no barrier once it's put there at 4 and falls apart from a start with the bond already open at 1. By the potential, the molecule splits at another bond first at 5 of 24 random bonds, so it may have easier ways to react."}, "the lowest energy of reaction": {"r²SCAN+rVV10": -2.31, "r²SCAN": -2.14, "rev-vdW-DF2": -2.04, "PBE0-D3(BJ)": -2.23, "note": "M and X stay bonded."}, "a typical top over the free gas": {"note": "Of the 3 typical bonds studied, the molecule falls apart with no barrier once it's put there at 2 and falls apart from a start with the bond already open at 1."}, "a typical barrier": {"note": "None is given at a metal, where it would mostly measure dragging a bound molecule from another cation to a crowded bond."}, "a typical energy of reaction": {"r²SCAN+rVV10": -0.64, "r²SCAN": -0.45, "rev-vdW-DF2": -0.42, "PBE0-D3(BJ)": -0.5, "note": "It's over 3 bonds. The potential found a path of this reaction's own at only 15 of 24 random bonds. M and X stay bonded at 2 of them."}}, "methods_agree_on": {"the sign of the lowest energy of reaction": true, "the sign of a typical energy of reaction": true, "the order of their energies of reaction": false}, "bonds": [{"cell": 2, "atoms_M_and_X": [96, 29], "chosen_for": "being typical", "outcome": "Once put beside the bond, the molecule falls apart with no barrier. It was let go from a structure that the potential had relaxed with the molecule held together, which is no minimum, and which r²SCAN+rVV10 at 400 eV puts about 1.0 eV over the free gas. M and X stay bonded in the products.", "over_the_free_gas_and_the_bare_film_eV": {"products": {"r²SCAN+rVV10": -0.61, "r²SCAN": -0.4, "rev-vdW-DF2": -0.45, "PBE0-D3(BJ)": -0.38}}, "r²SCAN+rVV10": {"zero-point_energies_to_add_eV": {"products": 0.12}, "bare_film": {"M's_neighbours_Å": "O 2.16, O 2.19, O 2.19, O 2.41, O 2.44, O 2.46, O 2.53", "X's_neighbours_Å": "Si 1.64, Y 2.19, Y 2.31", "angles_at_X_from_M_degrees": [97, 123], "distances_Å": {"M–X": 2.19}, "Bader_charges": {"M": 2.23, "X": -1.54}, "gap_at_Γ_eV": {"r²SCAN+rVV10": 4.62, "PBE0-D3(BJ)": 6.63}}, "products": {"distances_Å": {"M–X": 2.35, "M–Y": 2.15, "Y–H": 1.86, "X–H": 0.97}, "Bader_charges": {"M": 2.28, "X": -1.42, "Y": -0.8, "H": 0.64}, "Y's_neighbours_Å": "Y 2.10, Y 2.15", "other_bonds_changed": {"made": {"O–Y(M)": 1, "O(X)–Y": 1, "O–Si": 1, "O–Y": 2, "Y–F(Y)": 1}, "parted": {"O–Y(M)": 1, "O–Y": 2, "O(X)–Y": 1}}, "gap_at_Γ_eV": {"r²SCAN+rVV10": 4.71, "PBE0-D3(BJ)": 6.7}}, "atoms_about_M_in_the_products_Å": "Y(M) 0.00 0.00 0.00; F(Y) -0.55 -1.38 -1.55; O -1.03 1.26 -1.55; O -1.79 -0.48 1.30; O(X) 1.67 -1.45 -0.81; O 1.77 1.10 -1.14; O -0.27 1.62 1.78; O 0.36 -1.76 1.74; O 1.99 0.28 1.53; H(H) 1.14 -2.11 -1.30; Si 2.41 -0.18 -1.95; Si -2.25 0.47 -2.26; O -3.04 -0.63 -1.30; Y 2.48 -2.08 1.46; O 1.60 -0.68 -3.30; O -1.66 -3.35 -0.40; O 3.78 -0.61 -0.98; O -1.75 -0.37 -3.59; Y -1.69 -2.60 -2.82; O 0.21 -4.22 -2.00; O 3.71 -3.16 -0.04; Si 4.27 -2.19 -1.18", "rates": {"25 °C": {"free_energy_of_reaction_eV": -0.07}, "400 °C": {"free_energy_of_reaction_eV": 0.51}, "900 °C": {"free_energy_of_reaction_eV": 1.26}}}}, {"cell": 2, "atoms_M_and_X": [104, 13], "chosen_for": "being typical", "outcome": "With the bond already open, the molecule falls apart. It was let go from a structure that the potential had relaxed with the molecule held together, which is no minimum, and which r²SCAN+rVV10 at 400 eV puts about 0.6 eV over the free gas. The products' lowest form is 0.07 eV under the path's own end.", "over_the_free_gas_and_the_bare_film_eV": {"products": {"r²SCAN+rVV10": -0.68, "r²SCAN": -0.5, "rev-vdW-DF2": -0.39, "PBE0-D3(BJ)": -0.6}}, "r²SCAN+rVV10": {"zero-point_energies_to_add_eV": {"products": 0.11}, "bare_film": {"M's_neighbours_Å": "O 2.23, O 2.27, O 2.28, O 2.30, O 2.44, O 2.44, O 2.61", "X's_neighbours_Å": "Si 1.63, Y 2.24, Y 2.44", "angles_at_X_from_M_degrees": [102, 136], "distances_Å": {"M–X": 2.44}, "Bader_charges": {"M": 2.3, "X": -1.56}, "gap_at_Γ_eV": {"r²SCAN+rVV10": 4.62, "PBE0-D3(BJ)": 6.63}}, "products": {"distances_Å": {"M–X": 3.19, "M–Y": 2.18, "Y–H": 3.29, "X–H": 0.98}, "Bader_charges": {"M": 2.3, "X": -1.45, "Y": -0.82, "H": 0.64}, "Y's_neighbours_Å": "Y 2.18, Y 2.26, Y 2.63", "other_bonds_changed": {"made": {"O–Y": 3, "Y–F(Y)": 2}, "parted": {"O–Y(M)": 1, "O–Y": 2}}, "gap_at_Γ_eV": {"r²SCAN+rVV10": 4.69, "PBE0-D3(BJ)": 6.7}}, "atoms_about_M_in_the_products_Å": "Y(M) 0.00 0.00 0.00; O 2.03 -0.56 -0.48; F(Y) -0.06 0.04 -2.18; O 0.32 2.09 0.68; O -0.48 -2.22 -0.28; O -0.07 -0.98 2.10; O -2.18 -0.43 -0.77; Si -1.79 -1.97 -1.16; O(X) -1.00 2.30 -1.97; Si 2.53 -1.32 -1.87; H(H) -1.64 2.82 -1.45; O -3.09 1.76 0.88; O -1.61 -1.98 -2.78; Y -2.59 0.45 -2.76; O 2.29 -0.34 -3.17; Si 0.32 3.35 -2.24; O 1.86 2.91 -2.11; Y 0.37 -1.33 -3.93; O -0.13 4.47 -1.12; O -1.29 0.13 -4.50; O 0.13 3.91 -3.76; O -3.22 4.13 -2.88", "rates": {"25 °C": {"free_energy_of_reaction_eV": -0.15}, "400 °C": {"free_energy_of_reaction_eV": 0.42}, "900 °C": {"free_energy_of_reaction_eV": 1.16}}}}, {"cell": 3, "atoms_M_and_X": [97, 6], "chosen_for": "being typical", "outcome": "Once put beside the bond, the molecule falls apart with no barrier. It was let go from a structure that the potential had relaxed with the molecule held together, which is no minimum, and which r²SCAN+rVV10 at 400 eV puts about 0.3 eV over the free gas. The products' lowest form is 0.10 eV under the path's own end. M and X stay bonded in the products.", "over_the_free_gas_and_the_bare_film_eV": {"products": {"r²SCAN+rVV10": -0.63, "r²SCAN": -0.44, "rev-vdW-DF2": -0.43, "PBE0-D3(BJ)": -0.52}}, "r²SCAN+rVV10": {"zero-point_energies_to_add_eV": {"products": 0.13}, "bare_film": {"M's_neighbours_Å": "O 2.22, O 2.27, O 2.29, O 2.38, O 2.38, O 2.43, O 2.66", "X's_neighbours_Å": "Si 1.64, Y 2.22, Y 2.56", "angles_at_X_from_M_degrees": [100, 131], "distances_Å": {"M–X": 2.22}, "Bader_charges": {"M": 2.28, "X": -1.57}, "gap_at_Γ_eV": {"r²SCAN+rVV10": 4.72, "PBE0-D3(BJ)": 6.71}}, "products": {"distances_Å": {"M–X": 2.5, "M–Y": 2.14, "Y–H": 3.34, "X–H": 1.0}, "Bader_charges": {"M": 2.31, "X": -1.48, "Y": -0.8, "H": 0.64}, "Y's_neighbours_Å": "Y 2.14, Y 2.19", "other_bonds_changed": {"made": {"Y–F(Y)": 1}}, "gap_at_Γ_eV": {"r²SCAN+rVV10": 4.67, "PBE0-D3(BJ)": 6.66}}, "atoms_about_M_in_the_products_Å": "Y(M) 0.00 0.00 0.00; F(Y) -0.14 -1.37 1.65; O 1.09 -0.82 -1.83; O -1.99 1.10 -0.23; O -1.44 -1.74 -0.64; O 2.09 1.01 0.61; O 0.50 2.28 -0.81; O(X) -0.44 1.02 2.24; H(H) -0.17 1.95 2.02; O 1.90 -2.08 0.39; Si 1.66 2.51 0.30; Y -1.62 -2.96 1.38; O 0.98 3.24 1.62; Si 0.57 0.77 3.63; O -2.69 -1.04 2.41; Y -3.00 1.24 2.05; O 2.11 0.61 3.27; O -2.17 3.22 1.20; O -1.00 -2.64 3.69; O -0.12 -0.14 4.76; O 0.32 -4.29 2.10; O 0.48 2.32 4.18; Y -0.74 4.81 1.68", "rates": {"25 °C": {"free_energy_of_reaction_eV": -0.08}, "400 °C": {"free_energy_of_reaction_eV": 0.52}, "900 °C": {"free_energy_of_reaction_eV": 1.3}}}}, {"cell": 3, "atoms_M_and_X": [105, 3], "chosen_for": "a low top", "outcome": "Once put beside the bond, the molecule falls apart with no barrier. It was let go from a structure that the potential had relaxed with the molecule held together, which is no minimum, and which r²SCAN+rVV10 at 400 eV puts about 1.1 eV under the free gas. The products' lowest form is 0.17 eV under the path's own end. M and X stay bonded in the products.", "over_the_free_gas_and_the_bare_film_eV": {"products": {"r²SCAN+rVV10": -1.69, "r²SCAN": -1.52, "rev-vdW-DF2": -1.45, "PBE0-D3(BJ)": -1.63}}, "r²SCAN+rVV10": {"zero-point_energies_to_add_eV": {"products": 0.11}, "bare_film": {"M's_neighbours_Å": "O 2.26, O 2.31, O 2.32, O 2.41, O 2.43, O 2.59, O 2.61, O 2.62", "X's_neighbours_Å": "Si 1.63, Y 2.41, Y 2.44, Y 2.88", "angles_at_X_from_M_degrees": [96, 101, 151], "distances_Å": {"M–X": 2.41}, "Bader_charges": {"M": 2.32, "X": -1.57}, "gap_at_Γ_eV": {"r²SCAN+rVV10": 4.72, "PBE0-D3(BJ)": 6.71}}, "products": {"distances_Å": {"M–X": 2.45, "M–Y": 2.18, "Y–H": 2.5, "X–H": 1.0}, "Bader_charges": {"M": 2.34, "X": -1.51, "Y": -0.8, "H": 0.66}, "Y's_neighbours_Å": "Y 2.18, Y 2.21", "other_bonds_changed": {"made": {"Y–F(Y)": 1}, "parted": {"O–Y(M)": 1, "O–Y": 1}}, "gap_at_Γ_eV": {"r²SCAN+rVV10": 4.85, "PBE0-D3(BJ)": 6.82}}, "atoms_about_M_in_the_products_Å": "Y(M) 0.00 0.00 0.00; F(Y) -1.79 -1.24 0.07; O -0.93 1.97 0.36; O -0.38 0.21 2.17; O -1.13 0.00 -2.12; O(X) 0.49 -2.17 -1.02; O 1.25 1.76 -1.33; O 2.00 -1.04 1.36; O 2.03 1.46 1.18; H(H) -0.26 -2.19 -1.67; O 2.48 -0.69 -2.05; Si 2.04 -2.14 -1.62; Y -3.05 -1.15 -1.74; O -3.10 -0.06 2.14; O 3.04 -2.73 -0.52; O -1.65 -3.05 -2.37; O 1.95 -3.23 -2.84; Y -0.58 -4.81 -1.48; O -4.11 -2.88 -0.73", "rates": {"25 °C": {"free_energy_of_reaction_eV": -1.17}, "400 °C": {"free_energy_of_reaction_eV": -0.58}, "900 °C": {"free_energy_of_reaction_eV": 0.18}}}}, {"cell": 3, "atoms_M_and_X": [105, 11], "chosen_for": "a low top and low products", "outcome": "Once put beside the bond, the molecule falls apart with no barrier. It was let go from a structure that the potential had relaxed with the molecule held together, which is no minimum, and which r²SCAN+rVV10 at 400 eV puts about 1.0 eV under the free gas. M and X stay bonded in the products.", "over_the_free_gas_and_the_bare_film_eV": {"products": {"r²SCAN+rVV10": -2.31, "r²SCAN": -2.14, "rev-vdW-DF2": -2.04, "PBE0-D3(BJ)": -2.23}}, "r²SCAN+rVV10": {"zero-point_energies_to_add_eV": {"products": 0.1}, "bare_film": {"M's_neighbours_Å": "O 2.26, O 2.31, O 2.32, O 2.41, O 2.43, O 2.59, O 2.61, O 2.62", "X's_neighbours_Å": "Si 1.61, Y 2.26, Y 2.51", "angles_at_X_from_M_degrees": [98, 141], "distances_Å": {"M–X": 2.26}, "Bader_charges": {"M": 2.32, "X": -1.56}, "gap_at_Γ_eV": {"r²SCAN+rVV10": 4.72, "PBE0-D3(BJ)": 6.71}}, "products": {"distances_Å": {"M–X": 2.47, "M–Y": 2.16, "Y–H": 3.28, "X–H": 1.0}, "Bader_charges": {"M": 2.34, "X": -1.5, "Y": -0.79, "H": 0.67}, "Y's_neighbours_Å": "Y 2.16, Y 2.18", "other_bonds_changed": {"made": {"Y–F(Y)": 1}, "parted": {"O–Y": 1}}, "gap_at_Γ_eV": {"r²SCAN+rVV10": 4.89, "PBE0-D3(BJ)": 6.86}}, "atoms_about_M_in_the_products_Å": "Y(M) 0.00 0.00 0.00; F(Y) -1.82 -1.09 0.41; O -1.23 0.03 -1.86; O -0.88 2.01 0.75; O 1.18 1.87 -0.98; O 0.52 -2.35 -0.30; O(X) -0.32 0.12 2.45; O 2.05 -0.57 -1.45; H(H) 0.44 -0.47 2.70; O 2.01 1.46 1.55; O 2.01 -0.99 2.01; Y -3.08 -1.20 -1.36; Si 3.08 0.21 2.00; Si -1.73 0.31 3.35; Y 0.21 2.64 2.84; O -3.06 -0.09 2.50; O 0.35 -3.19 3.01; O -1.73 1.87 3.74; O -1.60 -0.61 4.64; O 1.29 -0.77 4.97", "rates": {"25 °C": {"free_energy_of_reaction_eV": -1.79}, "400 °C": {"free_energy_of_reaction_eV": -1.2}, "900 °C": {"free_energy_of_reaction_eV": -0.44}}}}], "run_times": ["r²SCAN+rVV10 relaxation of the film alone, in VASP, 3 runs (110 atoms): 250 to 1,769 s each on 16 vCPUs (AMD EPYC).", "a search for the reaction's paths with the learned potential PET-MAD and D3(BJ), 3 runs (112 atoms): 4,149 to 6,638 s each on 8 vCPUs (AMD EPYC, Intel Xeon).", "r²SCAN+rVV10 search for the saddle and its two sides, in VASP, with the learned potential PET-MAD choosing the steps, 5 runs (112 atoms): 650 to 1,673 s each on 16 vCPUs (AMD EPYC, Intel Xeon).", "r²SCAN+rVV10 relaxation of the products, in VASP, with the learned potential PET-MAD choosing the steps, 5 runs (112 atoms): 294 to 477 s each on 16 vCPUs (AMD EPYC, Intel Xeon).", "single points in r²SCAN+rVV10, then rev-vdW-DF2, then r²SCAN, then PBE0-D3(BJ), in VASP, 8 runs (2 to 112 atoms): 238 to 2,858 s each on 16 vCPUs (AMD EPYC, Intel Xeon).", "r²SCAN+rVV10 vibrations of the reacting atoms, by finite differences, in VASP, 10 runs (110 to 112 atoms): 831 to 1,975 s each on 16 vCPUs (AMD EPYC, Intel Xeon).", "r²SCAN+rVV10 single points with no spin, opposed spins and as a triplet, in VASP, 5 runs (112 atoms): 772 to 1,611 s each on 16 vCPUs (AMD EPYC, Intel Xeon).", "r²SCAN+rVV10 relaxation of the film once the gas is taken out, in VASP, with the learned potential PET-MAD choosing the steps, 5 runs (110 atoms): 608 to 1,019 s each on 16 vCPUs (AMD EPYC, Intel Xeon).", "r²SCAN+rVV10 relaxation and vibrations of the free gas, in VASP (2 atoms): 341 s on 16 vCPUs (Intel Xeon)."]}